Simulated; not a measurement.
{"formula": "Al2Se3", "space_group": "Cc", "property": "dielectric response", "method": {"name": "r²SCAN perturbation theory, at 0 K", "program": "dft", "known_error": "In our tests against measurements, in r²SCAN, electronic permittivities of main-group and closed-shell compounds were typically 4% too high (65 crystals), and static ones under 20 were 4% off (85, mostly measured at room temperature)."}, "notes": ["The indices and the reflectance, at normal incidence, hold well below the gap and above the vibrations, and the polarisability is by Clausius and Mossotti's relation. A single permittivity is a mean over directions, and the single index and the reflectance follow from the mean electronic permittivity. The principal indices are listed lowest first, and the birefringence is their spread.", "Tensors have x along a and y in the plane of a and b, and a Born tensor is that of the atom at its site's listed position, with a row for each direction of the field. An element's sites are numbered in the structure's order.", "The listed frequencies are harmonic, at Γ and transverse, with each degenerate set given once. Stability away from Γ wasn't calculated.", "The static permittivity is for a cell that keeps its shape, so it leaves out any part from a piezoelectric strain.", "The remaining notes are on the crystal's structure and ground state.", "The gap in r²SCAN is typically 20 to 30% too narrow, by our tests."], "caution": "Some of these results are doubtful; see the notes after them.", "values": {"static_permittivity": 8.4, "electronic_permittivity": 5.34, "ionic_permittivity": 3.06, "refractive_index": 2.31, "principal_refractive_indices": [2.284, 2.309, 2.34], "birefringence": 0.056, "reflectance_below_the_gap": 0.157, "electronic_polarisability_Å3_per_formula_unit": 17.9, "static_permittivity_tensor": [[7.67, 0, -1.14], [0, 7.74, 0], [-1.14, 0, 9.78]], "electronic_permittivity_tensor": [[5.24, 0, -0.08], [0, 5.33, 0], [-0.08, 0, 5.45]], "born_charges_e": [{"site": "Al1", "mean": 2.54, "tensor": [[2.48, 0.36, 0.02], [-0.57, 2.5, 0.27], [-0.25, 0.2, 2.64]]}, {"site": "Al2", "mean": 2.5, "tensor": [[2.43, 0.51, -0.32], [-0.45, 2.52, 0.11], [-0.01, 0.39, 2.56]]}, {"site": "Se1", "mean": -1.73, "tensor": [[-1.27, -0.58, 0.47], [-0.5, -1.95, -0.13], [0.36, -0.15, -1.96]]}, {"site": "Se2", "mean": -1.61, "tensor": [[-1.5, -0.62, -0.1], [-0.58, -2.15, 0.07], [-0.12, -0.01, -1.18]]}, {"site": "Se3", "mean": -1.71, "tensor": [[-2.14, 0.11, -0.06], [0.04, -0.93, 0.39], [0.01, 0.42, -2.06]]}], "infrared_active_frequencies_cm-1": [56, 69, 75, 79, 96, 101, 113, 118, 128, 132, 145, 153, 202, 210, 213, 290, 294, 297, 307, 321, 344, 347, 361, 389, 399, 411, 425], "permittivity_that_each_adds": [0.59, 0.0, 0.11, 0.07, 0.02, 0.0, 0.0, 0.01, 0.03, 0.01, 0.03, 0.02, 0.0, 0.0, 0.0, 0.11, 0.32, 0.71, 0.06, 0.35, 0.15, 0.02, 0.01, 0.22, 0.09, 0.05, 0.08], "other_optical_frequencies_cm-1": [], "highest_polar_longitudinal_frequency_cm-1": 440}, "structure": {"cell": {"a": 11.824, "b": 6.78, "c": 7.392, "beta": 121.09}, "sites": [["Al", "4a", 0, 0.0657, 0], ["Al", "4a", 0.1589, 0.4035, 0.4879], ["Se", "4a", 0.0292, 0.4139, 0.1035], ["Se", "4a", 0.2021, 0.0889, 0.6288], ["Se", "4a", 0.3628, 0.4112, 0.1152]], "relaxed_in": "r²SCAN", "starting_structure": "a measured one from the Crystallography Open Database"}, "ground_state": {"method": "r²SCAN", "program": "dft", "energy_above_hull_meV_per_atom": 0, "magnetic_order": "none"}, "notes_on_the_results": {"notes": ["The k-mesh may be coarse for the vibrations. It wasn't refined further, since a small error in their forces would change the static permittivity by under 4%.", "Of the 3.06 that the ions add to the mean permittivity, 0.71 comes from the vibration at 297 cm⁻¹ (kinetic energy 74% Al and 26% Se), 0.59 from that at 56 cm⁻¹ (92% Se) and 0.35 from that at 321 cm⁻¹ (75% Al and 25% Se). The polar vibrations' mean frequency, weighted by what each adds and taken over inverse squares, is 111 cm⁻¹.", "The lowest optical vibration's kinetic energy is 92% Se, and the highest one's 87% Al and 13% Se."]}, "run_times": {"this_property": ["r²SCAN DFPT Γ-point phonons, permittivity and Born charges with their ground state (10 atoms, 60 k-points, 60-point k-mesh for the density and further k-points of its own for the field's response): 46 s on 16 vCPUs (AMD EPYC)."]}}